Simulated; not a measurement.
{"material": "amorphous P₀.₇Y₀.₃O₂.₂ on GaN", "family": "amorphous insulators on GaN and silicon carbide", "design": {"channel": "GaN", "host": "P", "guest": "Y", "share": 0.3, "nitrogen": 0}, "what": "band alignment of amorphous P₀.₇Y₀.₃O₂.₂ on GaN(0001)", "method": "The line-up is the mean of 10 stacks in r²SCAN, and the insulator's edges are the median of 6 vibrating cells in dielectric-dependent PBE0. All were quenched with the learned potential PET-MAD. The channel's edges are HSE06's, with spin–orbit coupling. The code is our DFT code, but for the channel's lattice and spin–orbit shift and the permittivity, which are VASP's. The interfaces are abrupt, with no interlayer. A stack has a gap if r²SCAN gives it over 0.3 eV at its one k-point. The others are averaged in, and the barriers are unsound if they are the majority. The optical permittivity is from r²SCAN in VASP.", "check_against_measurements": {"summary": "Barriers for holes were compared with 18 photoemission values from three groups, mostly of simple oxides on GaN. A change of insulator within one group's values was 0.63 eV off, against 1.03 eV for predicting no change, but among the metal oxides alone it was hardly better than predicting no change. Barriers for electrons failed the same check (1.6 eV off, no better than no change), and oxynitrides, the interface's own dipole and the other properties are unchecked.", "properties": {"barrier for holes": {"bar": "missed, with an error in a change of 0.63 eV, where 0.5 was allowed and predicting no change gives 1.03", "least_change_taken_as_resolved": "0.65 eV"}}, "failed": {"barrier for electrons": "an error in a change of 1.63 eV, against a bar of 0.50 and 1.60 for predicting no change"}}, "known_limit": "Against 12 measured cases on GaN and SiC, ten of this method's conduction edges were within about 0.8 eV, as often high as low. MgO's was about 3 eV too low, and that of an oxide of Al and Ti 1.5 eV too high. So a change in the barrier for electrons between insulators was no better than predicting none.", "caveats": ["By our own rule, a cell is partly crystallised if its cations' strongest Bragg peak is over half a perfect crystal's. Glassy ones have 0.15 to 0.4 of it, and some lie between.", "The hybrid's gaps of these glasses can miss those of real films by about 2 eV either way. Silica's is 9.9 eV against a measured 8.9 (Afanas'ev and Stesmans, 2000), and MgO's barriers on GaN are 2.3 eV for holes and 0.1 for electrons, against a measured 1.2 and 2.8 (Supardan and colleagues, 2019)."], "percent_of_stacks_with_a_gap": 100.0, "channel_gap_ev": 3.154, "values": {"electron_barrier_ev": 3.871, "hole_barrier_ev": 2.083, "insulator_gap_ev": 9.109, "density_g_cm3": 2.686, "optical_permittivity": 2.313}, "standard_errors_of_sampling": {"electron_barrier_ev": 0.148, "hole_barrier_ev": 0.181, "insulator_gap_ev": 0.098, "density_g_cm3": 0.097, "optical_permittivity": 0.056}, "partly_crystallised_but_counted_with_the_rest": {"stacks": "0 of 10", "cells_of_the_glass": "0 of 6"}, "definitions": "The barrier for holes is the channel's valence edge less the insulator's, and that for electrons is the insulator's conduction edge less the channel's. By our own rule, the glass's valence edge passes over one filled level for every 20 anions, which in oxides usually puts it 0.2 to 0.7 eV under the highest, and with nitrogen can put it further. Its conduction edge passes over up to as many empty levels that are spread over fewer than ten atoms.", "run_times": ["r²SCAN and HSE06 on the channel's crystal in our DFT code (4 atoms): 11 s on 16 vCPUs (Intel Xeon).", "melt, quench and vibrations of the glass with PET-MAD, 6 runs (109 atoms): 1,951 to 2,861 s each on 4 vCPUs (AMD EPYC).", "r²SCAN relaxation of the glass in our DFT code, 6 runs (109 atoms): 300 to 1,127 s each on 16 vCPUs (AMD EPYC, Intel Xeon).", "levels of the glass in our DFT code, once with HSE06 and twice with dielectric-dependent PBE0, 6 runs (109 atoms): 216 to 643 s each on 16 vCPUs (AMD EPYC, Intel Xeon).", "melt and quench of the insulator on the channel with PET-MAD, 10 runs (292 atoms): 1,308 to 1,960 s each on 16 vCPUs (AMD EPYC).", "r²SCAN relaxation of the stack in our DFT code, 10 runs (382 atoms): 491 to 900 s each on 16 vCPUs (AMD EPYC, Intel Xeon)."]}